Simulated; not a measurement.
{"material": "amorphous Tb₀.₈Ge₀.₂O₁.₁₆N₀.₂₉ on 4H-SiC", "family": "amorphous insulators on GaN and silicon carbide", "design": {"channel": "4H-SiC", "host": "Tb", "guest": "Ge", "share": 0.2, "nitrogen": 0.2}, "what": "band alignment of amorphous Tb₀.₈Ge₀.₂O₁.₁₆N₀.₂₉ on 4H-SiC(0001)", "method": "The line-up is the mean of 10 stacks in r²SCAN, and the insulator's edges are the median of 6 vibrating cells in dielectric-dependent PBE0. All were quenched with the learned potential PET-MAD. The channel's edges are HSE06's, with spin–orbit coupling. The code is our DFT code, but for the channel's lattice and spin–orbit shift and the permittivity, which are VASP's. The interfaces are abrupt, with no interlayer. A stack has a gap if r²SCAN gives it over 0.3 eV at its one k-point. The others are averaged in, and the barriers are unsound if they are the majority. The optical permittivity is from r²SCAN in VASP.", "check_against_measurements": {"summary": "Barriers for holes were compared with 18 photoemission values from three groups, mostly of simple oxides on GaN. A change of insulator within one group's values was 0.63 eV off, against 1.03 eV for predicting no change, but among the metal oxides alone it was hardly better than predicting no change. Barriers for electrons failed the same check (1.6 eV off, no better than no change), and oxynitrides, the interface's own dipole and the other properties are unchecked.", "properties": {"barrier for holes": {"bar": "missed, with an error in a change of 0.63 eV, where 0.5 was allowed and predicting no change gives 1.03", "least_change_taken_as_resolved": "0.65 eV"}}, "failed": {"barrier for electrons": "an error in a change of 1.63 eV, against a bar of 0.50 and 1.60 for predicting no change"}}, "known_limit": "Against 12 measured cases on GaN and SiC, ten of this method's conduction edges were within about 0.8 eV, as often high as low. MgO's was about 3 eV too low, and that of an oxide of Al and Ti 1.5 eV too high. So a change in the barrier for electrons between insulators was no better than predicting none. Where our DFT code holds a lanthanide's 4f shell in the core, it uses pslibrary's PAW files with an added f projector. That projector was set by agreement with VASP, so a repeat in VASP isn't wholly independent.", "caveats": ["The learned potential treated Tb as Y. DFT has Tb with its 4f shell in the core, so the edges leave out any 4f levels.", "By our own rule, a cell is partly crystallised if its cations' strongest Bragg peak is over half a perfect crystal's. Glassy ones have 0.15 to 0.4 of it, and some lie between.", "The hybrid's gaps of these glasses can miss those of real films by about 2 eV either way. Silica's is 9.9 eV against a measured 8.9 (Afanas'ev and Stesmans, 2000), and MgO's barriers on GaN are 2.3 eV for holes and 0.1 for electrons, against a measured 1.2 and 2.8 (Supardan and colleagues, 2019)."], "percent_of_stacks_with_a_gap": 30.0, "channel_gap_ev": 3.137, "values": {"electron_barrier_ev": null, "hole_barrier_ev": null, "insulator_gap_ev": 4.134, "density_g_cm3": 7.358, "optical_permittivity": 4.14}, "standard_errors_of_sampling": {"electron_barrier_ev": 0.166, "hole_barrier_ev": 0.15, "insulator_gap_ev": 0.154, "density_g_cm3": 0.047, "optical_permittivity": 0.018}, "partly_crystallised_but_counted_with_the_rest": {"stacks": "0 of 10", "cells_of_the_glass": "0 of 6"}, "definitions": "The barrier for holes is the channel's valence edge less the insulator's, and that for electrons is the insulator's conduction edge less the channel's. By our own rule, the glass's valence edge passes over one filled level for every 20 anions, which in oxides usually puts it 0.2 to 0.7 eV under the highest, and with nitrogen can put it further. Its conduction edge passes over up to as many empty levels that are spread over fewer than ten atoms.", "notes_on_the_results": {"why_null": "Most of this design's stacks have no gap, so charge can cross their interfaces and pin the line-up. The mean barriers are left null, as are those of each stack with no gap."}, "run_times": ["r²SCAN and HSE06 on the channel's crystal in our DFT code (8 atoms): 8 s on 16 vCPUs (Intel Xeon).", "melt, quench and vibrations of the glass with PET-MAD, 6 runs (98 atoms): 999 to 2,184 s each on 4 vCPUs (AMD EPYC, Intel Xeon).", "r²SCAN relaxation of the glass in our DFT code, 6 runs (98 atoms): 214 to 774 s each on 16 vCPUs (AMD EPYC, Intel Xeon).", "levels of the glass in our DFT code, once with HSE06 and twice with dielectric-dependent PBE0, 6 runs (98 atoms): 334 to 624 s each on 16 vCPUs (Intel Xeon).", "melt and quench of the insulator on the channel with PET-MAD, 10 runs (277 atoms): 549 to 6,176 s each on 16 vCPUs (AMD EPYC, Intel Xeon).", "r²SCAN relaxation of the stack in our DFT code, 10 runs (373 atoms): 424 to 878 s each on 16 vCPUs (AMD EPYC, Intel Xeon)."]}